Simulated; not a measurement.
{"formula": "Mg4Pd5Sb4", "space_group": "R3m", "property": "Mössbauer parameters", "of": {"nucleus": "121Sb"}, "method": {"name": "r²SCAN", "program": "dft", "known_error": "In our tests its isomer shifts missed 16 measured ones by 0.5 mm/s on average, and its quadrupole couplings missed 83 measured ones of various elements, three of them Sb's, by 10% in the median."}, "notes": ["The parameters are for atoms at rest. Velocities are for the γ ray of 37.13 keV. The coupling is eQVzz, for the ground level's tabulated quadrupole moment Q of −543 mb (Stone, IAEA, INDC(NDS)-0833, 2021). A site's number counts its element's sites in the structure's order.", "The isomer shift is against InSb, from the density at the nucleus by a straight line that is fitted to the measured shifts of 16 sites. In our tests that line put InSb itself at +0.47 mm/s, and not at zero. How well it ranks similar crystals hasn't been tested.", "Spin–orbit coupling is left out, which can move the gradients at and beside Sb. In our tests it moved some heavy elements' by next to nothing, and Bi's in Bi₂Se₃ by over half."], "caution": "Some of these results are doubtful; see the notes after them.", "values": {"sites": {"Sb1": {"isomer_shift_mm_per_s": 1.21, "quadrupole_coupling_mm_per_s": 1.06, "Vzz_1e21_V_per_m2": -2.42, "asymmetry": 0, "Vzz_axis": "along c (towards a neighbouring Pd)"}, "Sb2": {"isomer_shift_mm_per_s": 1.17, "quadrupole_coupling_mm_per_s": -1.76, "Vzz_1e21_V_per_m2": 4.03, "asymmetry": 0, "Vzz_axis": "along c (towards a neighbouring Pd)"}, "Sb3": {"isomer_shift_mm_per_s": 1.2, "quadrupole_coupling_mm_per_s": -0.36}, "Sb4": {"isomer_shift_mm_per_s": 0.87, "quadrupole_coupling_mm_per_s": -0.23, "Vzz_1e21_V_per_m2": 0.53, "asymmetry": 0, "Vzz_axis": "along c (towards a neighbouring Pd)"}}, "mean_isomer_shift_mm_per_s": 1.11}, "structure": {"cell": {"a": 4.494, "c": 43.865}, "sites": [["Mg", "3a", 0, 0, 0], ["Mg", "3a", 0, 0, 0.2437], ["Mg", "3a", 0, 0, 0.4956], ["Mg", "3a", 0, 0, 0.7467], ["Pd", "3a", 0, 0, 0.0602], ["Pd", "3a", 0, 0, 0.3102], ["Pd", "3a", 0, 0, 0.5593], ["Pd", "3a", 0, 0, 0.8084], ["Pd", "3a", 0, 0, 0.9344], ["Sb", "3a", 0, 0, 0.1221], ["Sb", "3a", 0, 0, 0.3726], ["Sb", "3a", 0, 0, 0.6232], ["Sb", "3a", 0, 0, 0.87]], "relaxed_in": "r²SCAN", "starting_structure": "a calculated one from the Open Quantum Materials Database"}, "ground_state": {"method": "r²SCAN", "program": "dft", "energy_above_hull_meV_per_atom": 10, "magnetic_order": "none"}, "notes_on_the_results": {"notes": ["At Sb3, a coarser mesh of k-points changes the quadrupole coupling by 0.13 mm/s.", "So its gradient, in 10²¹ V/m², isn't given as a value: Vzz = +0.82 along c (towards a neighbouring Pd) and η = 0.", "At Sb4, a coarser mesh of k-points changes the quadrupole coupling by 0.03 mm/s.", "By Löwdin's projections, Sb1's valence shell holds 1.71 s and 4.07 p electrons, of which the p orbital along the axis of Vzz holds 1.37 electrons, and the two across it 1.35 each on average; Sb2's valence shell holds 1.71 s and 4.08 p electrons, of which the p orbital along the axis of Vzz holds 1.33 electrons, and the two across it 1.38 each on average; Sb3's valence shell holds 1.66 s and 3.85 p electrons, of which the p orbital along the axis of Vzz holds 1.29 electrons, and the two across it 1.28 each on average. These counts move charge from anions to cations, so they compare only between sites with like neighbours, and to about 0.03 electron. In our tests an imbalance of under 0.2 electron followed the gradient poorly. In a few test crystals an s electron was worth about −19 mm/s of shift, and a p electron +1."]}, "run_times": {"this_property": ["r²SCAN single point with electric field gradients, 2 runs (13 atoms): 14 s (432 k-points) and 22 s (784 k-points) on 16 vCPUs (AMD EPYC).", "r²SCAN single point (13 atoms, 432 k-points): 20 s on 16 vCPUs (AMD EPYC).", "Together these used 15 vCPU-minutes."]}}